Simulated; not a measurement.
{"formula": "La2YSb3", "space_group": "C2/m", "property": "Bader charges", "method": {"name": "r²SCAN+rVV10, with Bader's analysis of the density", "program": "our DFT code", "known_error": "In our tests on over 100 crystals, our DFT code's and VASP's mean charges of an element differed by 0.01 e in the median, and by about 0.3 e at most, in perchlorates, where our DFT code's match a calculation with all the electrons."}, "notes": ["A Bader charge is not an oxidation state: in a salt it's usually smaller, and in an alloy it also counts how the atoms share the space.", "Our own script averages the atoms' charges, and gives any maximum of the density on a bond between two like atoms of a non-metal or metalloid to those atoms.", "Electrons between the atoms, as in an electride, count as an atom's unless the density has a maximum there.", "The values leave out spin–orbit coupling."], "structure": {"cell": {"a": 7.862, "b": 13.616, "c": 7.857, "beta": 109.5}, "sites": [["La", "2a", 0, 0, 0], ["La", "2d", 0, 0.5, 0.5], ["La", "4g", 0, 0.3354, 0], ["Y", "4h", 0, 0.1675, 0.5], ["Sb", "4i", 0.239, 0, 0.7396], ["Sb", "8j", 0.2489, 0.1702, 0.2581]], "relaxed_in": "r²SCAN+rVV10", "starting_structure": "a calculated one from the Alexandria database"}, "values": {"mean_charges_e": {"La": 1.59, "Y": 1.75, "Sb": -1.64}, "mean_basin_volumes_Å3": {"La": 24.1, "Y": 17.5, "Sb": 44.2}}, "ground_state": {"method": "r²SCAN+rVV10", "program": "our DFT code", "energy_above_hull_meV_per_atom": 11, "magnetic_order": "none"}, "run_times": {"this_property": ["Our DFT code, r²SCAN+rVV10 single point with Bader charges (12 atoms, 294 k-points): 56 s on 16 vCPUs (Intel Xeon)."]}}